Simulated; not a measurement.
{"formula": "Ba2V0.75Fe0.25O4", "space_group": "P2_1/c", "property": "random alloy", "of": {"alloy": "Ba2V1-xFexO4", "x": 0.25}, "method": {"name": "r²SCAN+U (U = 2.5 eV on Fe and 1 eV on V) on a special quasirandom cell of 112 atoms, at 0 K and without the entropy of mixing; the gap is HSE06's without spin–orbit coupling, from that cell's highest filled level to its lowest empty one", "program": "The DFT code, and icet 4.0 for the arrangement", "known_error": "In our tests on 44 magnetic insulators of 3d metals, HSE06 missed the measured gap, mostly an edge of absorption, by 0.7 eV on average, and was usually too wide."}, "notes": ["The gap is that of one small arrangement, whose outermost levels may lie on a few atoms, so it can differ in a larger cell.", "In our tests two codes' mixing energies differed by up to 1.3 meV per atom, which here would be 0.05 eV in the interaction parameter.", "HSE06 can hold up the moments of an open d shell, and open a false gap in a compound that is really a metal, or make a real gap far too wide.", "r²SCAN+U can choose the wrong magnetic order for an end member, or give one to a crystal that really has none.", "The cell holds only 4 Fe atoms, so it is a rough stand-in for a random alloy.", "The distances are means over each shared site's 4 nearest atoms.", "The formation energy is relative to bcc Ba, Fe's fitted energy, V's fitted energy and O₂'s fitted energy."], "caution": "Some of these results are doubtful; see the notes after them.", "structure": {"cell": {"a": 6.093, "b": 7.681, "c": 11.742, "beta": 117.7}, "sites": [["Ba", "4e", 0.0285, 0.0007, 0.3035], ["Ba", "4e", 0.3149, 0.6565, 0.5768], [{"V": 0.75, "Fe": 0.25}, "4e", 0.3398, 0.2202, 0.5814], ["O", "4e", 0.1442, 0.1762, 0.1374], ["O", "4e", 0.2435, 0.1796, 0.9259], ["O", "4e", 0.2896, 0.5075, 0.077], ["O", "4e", 0.3375, 0.7339, 0.3257]], "relaxed_in": "r²SCAN+U", "starting_structure": "one between the relaxed Ba2VO4 and Ba2FeO4, both begun in the structure of Ba2VO4, which is a calculated one from the Materials Project"}, "values": {"band_gap_eV": 2.08, "mixing_energy_meV_per_atom": -66.1, "interaction_parameter_eV_per_shared_site": -2.469, "formation_energy_eV_per_atom": -2.887, "net_spin_moment_μB_per_atom": null, "mean_sizes_of_spin_moments_in_atomic_spheres_μB": {"Fe": 3.67, "V": 0.46}, "density_g_per_cm3": 5.34, "volume_Å3_per_atom": 17.38, "volume_above_vegards_law_percent": 0.8, "mean_nearest_neighbour_distances_Å": {"V–O": 1.76, "Fe–O": 1.88}}, "ground_state": {"method": "r²SCAN+U", "program": "dft", "energy_above_hull_meV_per_atom": 28}, "notes_on_the_results": {"notes": ["Among measured and predicted phases the hull is of Ba3V2O8 (R-3m), BaO (Fm-3m), Ba3FeO4 (R-3c) and Fe, and lies 94 meV per atom below the end members in this structure, from which the mixing energy is taken.", "The cell's spins were started in the antiferromagnetic order that was found for Ba2FeO4, with its ions' orbitals filled as in the end members. Another cell, which was started in Ba2VO4's order, gave a mixing energy of −65.8 meV per atom, at x = 0.25. No other start was tried, so a lower state may exist, and a real alloy's spins may be disordered. The mixing energy is taken from each end member's own lowest state, which for Ba2VO4 is ferromagnetic.", "The cell's net moment of 0.09 μB per atom doesn't count as a value, since it depends on how this one arrangement shares the atoms between the two directions of spin.", "A U can give moments to a compound with one d electron that really has none, as it does the metal SrVO₃, and VO₂, whose ions really pair. An end member here has similarly small moments, so the alloy's values may share that doubt.", "The structure is the supercell's average, in Ba2VO4's symmetry, and the atoms lie up to 0.26 Å from its sites. A learned potential took the relaxation's first steps, and DFT finished it.", "The lowest calculated mixture of competing phases rests on the fitted energy of Fe, with which that metal's compounds are usually off by 0.1 eV for each of its atoms, and seldom by over 0.3. Alloys and other metal-rich compounds of Fe are left out in r²SCAN+U, and one of them might lower the mixture."]}, "run_times": {"this_property": ["The learned potential PET-OMat, first guess at the structure, which DFT may not use, 2 runs (28 atoms): 9 to 10 s each on 4 vCPUs.", "r²SCAN+U single point, 21 runs (spin-polarised): from 11 s (28 atoms, 24 k-points, light settings) to 68 s (56 atoms, 48 k-points) on 16 vCPUs (AMD EPYC), summing to 8.3 min.", "r²SCAN+U single point, 3 runs (28 atoms, light settings): from 13 s (24 k-points) to 23 s (12 k-points, spin-polarised) on 4 vCPUs (AMD EPYC), summing to 55 s.", "r²SCAN+U search for the lowest filling of the orbitals, 3 runs (28 atoms, 6 k-points, spin-polarised, light settings): 27 s to 3.2 min each on 4 vCPUs, summing to 5.5 min.", "r²SCAN+U search for the lowest filling of the orbitals (56 atoms, 4 k-points, spin-polarised, light settings): 18 s on 16 vCPUs (Intel Xeon).", "r²SCAN+U relaxation (28 atoms, 40 k-points, spin-polarised, 7 steps): 41 s on 16 vCPUs (AMD EPYC).", "r²SCAN+U single point with band energies, 3 runs (28 atoms, 96 k-points, spin-polarised): from 33 s (bands at 10 k-points) to 44 s (bands at 74 k-points) on 16 vCPUs (AMD EPYC), summing to 2.0 min.", "r²SCAN+U single point, 27 runs: from 8 s (28 atoms, 40 k-points, light settings) to 13 min (112 atoms, 3×3×3 k-mesh, spin-polarised) on 16 vCPUs (Intel Xeon), summing to 38 min.", "r²SCAN+U relaxation, 3 runs (spin-polarised): from 70 s (28 atoms, 40 k-points, 7 steps) to 11 min (112 atoms, 8 k-points, 6 steps) on 16 vCPUs (Intel Xeon), summing to 20 min.", "r²SCAN+U single point with band energies, 4 runs (spin-polarised): from 64 s (56 atoms, 48 k-points, bands at 21 k-points) to 22 min (112 atoms, 3×3×3 k-mesh, bands at 69 k-points) on 16 vCPUs (Intel Xeon), summing to 47 min.", "The learned potential PET-OMat, relaxations of the shaken end members, with the choice of their supercell, 2 runs (112 atoms): 43 to 53 s each on 4 vCPUs (Intel Xeon).", "icet and the learned potential PET-OMat, search for a special quasirandom structure, and its relaxation to start DFT from, 2 runs (112 atoms): 67 to 74 s each on 4 vCPUs (Intel Xeon).", "r²SCAN+U relaxation, unconverged, 6 runs (112 atoms, 8 k-points, spin-polarised): from 13 min (7 steps) to 40 min (6 steps) on 16 vCPUs, summing to 2.7 h.", "r²SCAN+U relaxation, unconverged, 3 runs (112 atoms, 8 k-points, spin-polarised, 6 steps): 95 min to 2.1 h each on 16 vCPUs (Intel Xeon), summing to 5.5 h.", "HSE06 single point with band energies (112 atoms, 4 k-points, bands at 2 k-points, spin-polarised): 14 min on 32 vCPUs (Intel Xeon).", "Together these used 172 vCPU-hours.", "Its runs, timed or not, include those on its pure end members."]}}